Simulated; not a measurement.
{"formula": "Y6Sn2TeSe3", "space_group": "C2/m", "property": "relaxed structure and formation energy", "method": {"name": "r²SCAN+rVV10", "program": "dft"}, "notes": ["A learned potential took the relaxation's first steps, and DFT finished it. No distortion of lower symmetry was looked for, except any that an order of spins or orbitals brings, so the crystal may be unstable against one.", "The values with spin–orbit coupling rest on a further run, with no atom moved. All the others leave it out.", "The hull is built from a list of measured and predicted phases of these elements, in the same method. Most of those were relaxed by a learned potential and then loosely by DFT, which in a few left the potential's cell as it was.", "In our tests the cohesive energies of 22 transition metals missed by 0.4 eV per atom on average, and a compound carries its elements' errors in proportion.", "The states at the Fermi level are averaged over about 0.1 eV.", "A label such as Y1 counts that element's sites, in the structure's order.", "Our list of phases has no other structure of this formula, so none was compared."], "structure": {"cell": {"a": 18.397, "b": 4.229, "c": 8.462, "beta": 102.87}, "sites": [["Y", "4i", 0.1654, 0, 0.5863], ["Y", "4i", 0.1715, 0, 0.0859], ["Y", "4i", 0.499, 0, 0.7336], ["Sn", "4i", 0.3335, 0, 0.6672], ["Te", "2a", 0, 0, 0], ["Se", "2c", 0, 0, 0.5], ["Se", "4i", 0.3359, 0, 0.1651]], "relaxed_in": "r²SCAN+rVV10", "before_relaxation": {"source": "a calculated one from the Alexandria database", "space_group": "C2/m", "cell": {"a": 18.5, "b": 4.247, "c": 8.523, "beta": 103}, "sites": [["Y", "4i", 0.1646, 0, 0.5877], ["Y", "4i", 0.1715, 0, 0.0853], ["Y", "4i", 0.4991, 0, 0.7324], ["Sn", "4i", 0.333, 0, 0.6663], ["Te", "2a", 0, 0, 0], ["Se", "2c", 0, 0, 0.5], ["Se", "4i", 0.3359, 0, 0.1646]]}}, "values": {"formation_energy_eV_per_atom": -1.607, "energy_above_hull_meV_per_atom": 31, "cohesive_energy_eV_per_atom": 5.24, "band_gap_eV": 0.0, "states_at_fermi_level_per_eV_per_atom": 0.3, "unenhanced_sommerfeld_coefficient_mJ_per_K2_per_mol_of_atoms": 0.71, "density_g_per_cm3": 5.87, "volume_Å3_per_atom": 26.75, "magnetic_order": "none", "formation_energy_with_spin_orbit_eV_per_atom": -1.607, "band_gap_with_spin_orbit_eV": 0.0, "states_at_fermi_level_with_spin_orbit_per_eV_per_atom": 0.3, "dimensions_of_bonding": 3, "is_polar": false, "nearest_neighbours_Å": {"Y–Se": 2.9, "Y–Sn": 2.97, "Y–Te": 3.08}, "neighbours": {"Y1": "3 Se (1 at 2.97 and 2 at 2.99 Å) and 3 Sn at 3.02 Å", "Y2": "3 Se (1 at 2.95 and 2 at 2.98 Å), 2 Sn at 2.99 Å and 1 Te at 3.08 Å [YSe₃Te, with angles of 87, 90, 93 and 179°]", "Y3": "3 Se (2 at 2.90 and 1 at 2.97 Å), 1 Sn at 2.97 Å and 2 Te at 3.09 Å", "Sn": "6 Y (1 at 2.97, 2 at 2.99 and 3 at 3.02 Å) [octahedron]", "Te": "6 Y (2 at 3.08 and 4 at 3.09 Å) [TeY₆ octahedron, angles 86 to 94°]", "Se1": "6 Y (4 at 2.90 and 2 at 2.97 Å) [SeY₆ octahedron, angles 86 to 94°]", "Se2": "6 Y at 2.95 to 2.99 Å [SeY₆ octahedron, angles 87 to 95°]"}, "shortest_distances_of_other_pairs_Å": {"Y–Y": 3.96}, "lowest_mixture_of_other_formulas": [{"formula": "Y3SnSe2", "space_group": "C2/c", "share_of_atoms": 0.75, "formation_energy_eV_per_atom": -1.709, "structure_is_from": "Alexandria"}, {"formula": "Y3SnTe2", "space_group": "C2/c", "share_of_atoms": 0.25, "formation_energy_eV_per_atom": -1.426, "structure_is_from": "Alexandria"}], "energy_above_that_mixture_meV_per_atom": 31}, "notes_on_the_results": {"notes": ["Through its 3 Se, Y1 shares edges with 3 Y, and corners with 9 Y (Y–Se–Y 90 to 180°). Through its 1 Te and 3 Se, Y2 shares edges with 5 Y, and corners with 10 Y (Y–Se/Te–Y 89 to 180°). Through its 2 Te and 3 Se, Y3 shares edges with 8 Y, and corners with 9 Y (Y–Se/Te–Y 89 to 180°). That count leaves out Sn.", "The formation energy is relative to hcp Y (ferromagnetic in r²SCAN+rVV10, unlike the real metal; the moments lower that metal by about 40 meV per Y atom), grey Sn, trigonal Te and trigonal Se.", "No lower state came from starting with parallel spins."], "on_the_method": {"known_error": "On compounds with a large volume per atom in our tests, it missed measured formation enthalpies by 0.06 eV per atom and volumes by 1.7% on average. Its competing phases and elements may have used any of our builds. Put on one zero, their energies agreed within 0.13 meV per atom in nine of ten, but about one magnetic run in fifty ended in another state."}}, "run_times": {"relaxation_and_ground_state": ["The learned potential PET-MAD, first guess at the structure, which DFT may not use (12 atoms): 15 s on 4 vCPUs (Intel Xeon).", "r²SCAN+rVV10 single point (12 atoms, 36 k-points, spin-polarised): 22 s on 4 vCPUs (AMD EPYC).", "r²SCAN+rVV10 single point, 4 runs (12 atoms): from 7 s (120 k-points, light settings) to 17 s (120 k-points, spin-polarised, light settings) on 16 vCPUs (AMD EPYC), summing to 54 s.", "r²SCAN+rVV10 relaxation (12 atoms, 135 k-points, 4 steps): 20 s on 16 vCPUs (AMD EPYC).", "r²SCAN+rVV10 single point with band energies (12 atoms, 162 k-points, bands at 225 k-points): 22 s on 16 vCPUs (AMD EPYC).", "r²SCAN+rVV10 single point with density of states (12 atoms, 80 k-points, 640-point k-mesh for the density of states): 19 s on 16 vCPUs (AMD EPYC).", "r²SCAN+rVV10+SOC single point with density of states (12 atoms, 80 k-points, 640-point k-mesh for the density of states): 73 s on 16 vCPUs (AMD EPYC).", "Together these used 53 vCPU-minutes."]}}